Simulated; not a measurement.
{"formula": "Fe2Ni5Ga", "space_group": "Fmmm", "property": "relaxed structure and formation energy", "method": {"name": "r²SCAN", "program": "dft", "known_error": "On magnetic metals in our tests, it missed measured formation enthalpies by 0.08 eV per atom and volumes by 2% on average. Its competing phases and elements may have used one too. Put on one zero, their energies agreed within 0.13 meV per atom in nine of ten, but about one magnetic run in fifty ended in another state."}, "notes": ["A learned potential took the relaxation's first steps, and DFT finished it. No distortion of lower symmetry was looked for, except any that an order of spins or orbitals brings, so the crystal may be unstable against one.", "The hull is built from a list of measured and predicted phases of these elements, in the same method. Most of those were relaxed by a learned potential and then loosely by DFT, which in a few left the potential's cell as it was.", "In our tests the cohesive energies of 22 transition metals missed by 0.4 eV per atom on average, and a compound carries its elements' errors in proportion.", "The states at the Fermi level are averaged over about 0.1 eV.", "A label such as Ni1 counts that element's sites, in the structure's order.", "The formation energy is relative to ferromagnetic bcc Fe, ferromagnetic fcc Ni and α-Ga.", "Our list of phases has no other structure of this formula, so none was compared.", "r²SCAN puts the magnetic metals Cr, Fe and Co too low in energy beside many of their compounds, so one that has been made can seem unstable, most of all where that element is among its competing phases. In our tests, the formation energies of CoSb, Co₂P, Zr₂Co, HfCo₂, FeGe, FeSi and Cr₃Si lay about 0.1 to 0.2 eV per atom above measured ones, but those of Pt's alloys with Cr or Fe (CrPt₃, FePt, FePt₃ and Fe₃Pt) lay about as far below.", "r²SCAN can give a metal moments that are too large, or that the real one lacks, and can choose the wrong order."], "values": {"formation_energy_eV_per_atom": -0.168, "energy_above_hull_meV_per_atom": 30, "cohesive_energy_eV_per_atom": 4.6, "band_gap_eV": 0.0, "states_at_fermi_level_per_eV_per_atom": 0.61, "unenhanced_sommerfeld_coefficient_mJ_per_K2_per_mol_of_atoms": 1.45, "density_g_per_cm3": 8.82, "volume_Å3_per_atom": 11.17, "magnetic_order": "ferromagnetic", "kind_of_order_is_decided_in_this_method": true, "net_moment_μB_per_formula_unit": 8.36, "dimensions_of_bonding": 3, "is_polar": false, "nearest_neighbours_Å": {"Fe–Ni": 2.47, "Ni–Ga": 2.5, "Ni–Ni": 2.5}, "neighbours": {"Fe": "9 Ni (4 at 2.47, 1 at 2.51 and 4 at 2.52 Å), 2 Fe at 2.52 Å and 1 Ga at 2.61 Å [cuboctahedron]", "Ni1": "8 Ni at 2.50 Å, 2 Fe at 2.51 Å and 2 Ga at 2.52 Å [cuboctahedron]", "Ni2": "4 Fe (2 at 2.47 and 2 at 2.52 Å), 6 Ni at 2.50 to 2.57 Å and 2 Ga at 2.50 Å [cuboctahedron]", "Ga": "10 Ni (8 at 2.50 and 2 at 2.52 Å) and 2 Fe at 2.61 Å [cuboctahedron]"}, "lowest_mixture_of_other_formulas": [{"formula": "FeNi3", "space_group": "Pm-3m", "share_of_atoms": 0.333, "formation_energy_eV_per_atom": -0.13, "structure_is_from": "the Materials Project"}, {"formula": "FeNi", "space_group": "P4/mmm", "share_of_atoms": 0.333, "formation_energy_eV_per_atom": -0.105, "structure_is_from": "the Materials Project"}, {"formula": "Ni5Ga3", "space_group": "Cmmm", "share_of_atoms": 0.333, "formation_energy_eV_per_atom": -0.359, "structure_is_from": "the Materials Project"}], "energy_above_that_mixture_meV_per_atom": 30}, "structure": {"cell": {"a": 5.04, "b": 6.927, "c": 10.237}, "sites": [["Fe", "8i", 0, 0, 0.2454], ["Ni", "4a", 0, 0, 0], ["Ni", "16j", 0.25, 0.25, 0.1254], ["Ga", "4b", 0, 0, 0.5]], "relaxed_in": "r²SCAN", "before_relaxation": {"source": "a calculated one from the Alexandria database", "space_group": "Fmmm", "cell": {"a": 5.058, "b": 7.045, "c": 10.256}, "sites": [["Fe", "8i", 0, 0, 0.245], ["Ni", "4a", 0, 0, 0], ["Ni", "16j", 0.25, 0.25, 0.1265], ["Ga", "4b", 0, 0, 0.5]]}}, "notes_on_the_results": {"notes": ["The relaxed crystal is itself among the listed phases, one from Alexandria."]}, "run_times": {"relaxation_and_ground_state": ["The learned potential PET-OMat, first guess at the structure, which DFT may not use (8 atoms): 6 s on 4 vCPUs (Intel Xeon).", "r²SCAN single point, 12 runs: from 10 s (8 atoms, 512 k-points, spin-polarised, light settings) to 3.2 min (32 atoms, 120 k-points, spin-polarised, light settings) on 4 vCPUs, summing to 9.9 min.", "r²SCAN single point, 5 runs (spin-polarised): from 10 s (16 atoms, 240 k-points, light settings) to 91 s (16 atoms, 256 k-points, light settings) on 16 vCPUs, summing to 3.6 min.", "r²SCAN relaxation, 2 runs (8 atoms, spin-polarised): 28 s (432 k-points, 6 steps) and 45 s (1,024 k-points, 5 steps) on 4 vCPUs.", "r²SCAN relaxation, 2 runs (spin-polarised): 4 s (16 atoms, 216 k-points, 6 steps) and 5 s (32 atoms, 144 k-points, 5 steps) on one H100 GPU.", "r²SCAN relaxation (16 atoms, 240 k-points, spin-polarised, 7 steps): 21 s on 16 vCPUs (AMD EPYC).", "r²SCAN single point (8 atoms, 480 k-points, spin-polarised, light settings): 4.0 min on 4 vCPUs (AMD EPYC 7R43).", "r²SCAN single point with band energies (8 atoms, 1,024 k-points, bands at 408 k-points, spin-polarised): 4 s on one H100 GPU.", "Together these used 2.1 vCPU-hours and 14 s of an H100."]}}